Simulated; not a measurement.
{"formula": "CuAlSeS", "space_group": "Cc", "property": "Seebeck coefficient against doping and temperature", "of": {"carriers": "electrons"}, "method": {"name": "Boltzmann equation at a constant relaxation time, on HSE06's bands with spin–orbit coupling, as our own script fitted them to its levels and r²SCAN's", "program": "The DFT code and BoltzTraP2 26.3.1", "known_error": "In our only tests with gaps over 1 eV in r²SCAN, on three oxides and TiCoSb, whose gaps reach 2.2 eV, it fell short of all 14 measured coefficients, typically by a third."}, "notes": ["BoltzTraP2 interpolated the bands from 399 k-points that symmetry leaves distinct, and misses further points near the edges by about 1 meV.", "Each mass is that of one parabolic band with as many electrons and the same conductivity or Seebeck coefficient.", "The values without an axis are for grains of all orientations side by side. In so low a symmetry the axes are the conductivity's principal ones, which are found anew at each doping and temperature.", "While one sign of carrier conducts, the coefficient depends on how the relaxation time changes with energy, and not on its length. The second set of values has scattering in proportion to the density of states, which in doped crystals missed measurements by more, nearly always falling short, and sometimes had the wrong sign.", "Doping only moves the Fermi level in the static crystal's bands, which is crude at 10²¹ per cm³. Phonon drag and polarons are left out, and whether the crystal can be so doped or so heated isn't calculated.", "The remaining notes are on the crystal's structure and ground state.", "r²SCAN puts Cu's and Ag's filled d levels too high, so such a compound's gap is typically 0.6 to 1.1 eV too narrow, and can close."], "caution": "Some of these results are doubtful; see the notes after them.", "structure": {"cell": {"a": 7.699, "b": 7.698, "c": 6.584, "beta": 125.29}, "sites": [["Cu", "4a", 0, 0.1403, 0], ["Al", "4a", 0.0209, 0.3812, 0.5003], ["Se", "4a", 0.1401, 0.1245, 0.7501], ["S", "4a", 0.1361, 0.3801, 0.2506]], "relaxed_in": "r²SCAN", "starting_structure": "a calculated one from the Open Quantum Materials Database"}, "values": {"net_doping_per_cm3": [1e+18, 1e+19, 1e+20, 1e+21], "seebeck_coefficient_microvolt_per_K": {"300 K": [-289, -118, -56, null], "600 K": [-390, -207, -115, null], "900 K": [-484, -296, -171, null]}, "seebeck_coefficient_with_scattering_by_density_of_states_microvolt_per_K": {"300 K": [-239, -80, 26, null], "600 K": [-323, -138, 9, null], "900 K": [-379, -187, -28, null]}, "seebeck_coefficient_by_axis_microvolt_per_K": {"best conducting": {"300 K": [-288, -118, -58, null], "600 K": [-388, -204, -116, null], "900 K": [-481, -294, -171, null]}, "second": {"300 K": [-289, -118, -59, null], "600 K": [-391, -208, -117, null], "900 K": [-484, -296, -172, null]}, "third": {"300 K": [-289, -118, -49, null], "600 K": [-392, -209, -112, null], "900 K": [-486, -299, -170, null]}}, "conductivity_over_relaxation_time_1e18_per_ohm_m_s": {"300 K": [0.14, 1.3, 9.9, null], "600 K": [0.13, 1.2, 9.4, null], "900 K": [0.11, 1.1, 8.6, null]}, "conductivity_over_relaxation_time_by_axis_1e18_per_ohm_m_s": {"best conducting": {"300 K": [0.14, 1.4, 10, null], "600 K": [0.13, 1.3, 9.6, null], "900 K": [0.11, 1.1, 8.8, null]}, "second": {"300 K": [0.13, 1.3, 10, null], "600 K": [0.12, 1.2, 9.4, null], "900 K": [0.11, 1.0, 8.6, null]}, "third": {"300 K": [0.13, 1.3, 9.4, null], "600 K": [0.12, 1.2, 9.0, null], "900 K": [0.11, 1.0, 8.4, null]}}, "fermi_level_above_the_conduction_band_bottom_eV": {"300 K": [-0.02, 0.07, 0.29, null], "600 K": [-0.1, 0.04, 0.26, null], "900 K": [-0.21, -0.02, 0.21, null]}, "conductivity_mass_in_electron_masses": {"300 K": [0.21, 0.22, 0.28, null], "600 K": [0.22, 0.23, 0.3, null], "900 K": [0.26, 0.27, 0.33, null]}, "seebeck_mass_in_electron_masses": {"300 K": [0.2, 0.2, 0.41, null], "600 K": [0.22, 0.24, 0.46, null], "900 K": [0.31, 0.33, 0.53, null]}, "highest_power_factor_over_relaxation_time_1e10_W_per_m_K2_s": {"300 K": 7.1, "600 K": 24, "900 K": 45}, "doping_at_that_power_factor_per_cm3": {"300 K": 4e+20, "600 K": 6e+20, "900 K": 7e+20}, "seebeck_coefficient_at_that_power_factor_microvolt_per_K": {"300 K": -48, "600 K": -79, "900 K": -102}, "with_a_coefficient_of_at_least_100_microvolt_per_K": {"highest_power_factor_over_relaxation_time_1e10_W_per_m_K2_s": {"300 K": 1.8, "600 K": 20}, "doping_at_that_power_factor_per_cm3": {"300 K": 8e+18, "600 K": 3e+20}, "seebeck_coefficient_at_that_power_factor_microvolt_per_K": {"300 K": -134, "600 K": -101}}, "gap_of_these_bands_eV": 2.68}, "ground_state": {"method": "r²SCAN", "program": "dft", "energy_above_hull_meV_per_atom": 5, "magnetic_order": "none"}, "notes_on_the_results": {"notes": ["The bands are r²SCAN's, corrected by a fit to HSE06's own levels at 51 k-points. Near the edges the fit misses a point that is left out of it by about 5 meV, on average.", "The bands have a gap of 2.68 eV, against a gap of 1.87 eV in r²SCAN with spin–orbit coupling.", "Within 0.3 eV of their bottom, the conduction bands have minima at Γ (one valley) and at Γ (one valley, 0.25 eV higher).", "A null Seebeck coefficient at one doping is where the Fermi level would lie over 0.5 eV beyond the gap, which wasn't calculated.", "The highest power factor is sought among the dopings of 10¹⁷ to 10²¹ per cm³ that give the coefficient the carriers' own sign, and leave the Fermi level within 0.5 eV of the gap. At 300 and 600 K its coefficient is under 100 μV/K in size, so the carriers' own conduction of heat would leave a poor thermoelectric."]}, "run_times": {"this_property": ["r²SCAN+SOC single point with band energies, 8 runs (8 atoms, 60 k-points): from 10 s (bands at 5 k-points) to 26 s (bands at 87 k-points) on 16 vCPUs (AMD EPYC), summing to 2.1 min.", "Gaussian-process model of a hybrid's correction to the bands, 3 runs: 2 to 3 s each on 4 vCPUs (AMD EPYC), summing to 7 s.", "HSE06+SOC single point with band energies, 2 runs (8 atoms, 3×3×3 k-mesh, light settings): 89 s (bands at 18 k-points) and 1.7 min (bands at 23 k-points) on 16 vCPUs (AMD EPYC).", "BoltzTraP2, band interpolation and Boltzmann transport (8 atoms, 14 bands, 399 irreducible k-points): 30 s on 4 vCPUs (AMD EPYC).", "BoltzTraP2, band interpolation and search for valleys (8 atoms, 14 bands, 399 irreducible k-points): 25 s on 4 vCPUs (AMD EPYC).", "Together these used 88 vCPU-minutes."]}}